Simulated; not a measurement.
{"formula": "LaZrTiIr2", "space_group": "I-4m2", "property": "electric field gradients and quadrupole couplings", "method": {"name": "r²SCAN", "program": "dft", "known_error": "These runs use's own PAW data, which differ from the ground state's."}, "notes": ["The gradients are for atoms at rest. Vzz is the tensor's principal value of largest size. A coupling is the size of eQVzz/h, for the isotope's tabulated quadrupole moment Q (Stone, IAEA, INDC(NDS)-0833, 2021).", "Spin–orbit coupling is left out, which can move the gradients at and beside Ir. In our tests it moved some heavy elements' by next to nothing, and Bi's in Bi₂Se₃ by over half."], "caution": "Some of these results are doubtful; see the notes after them.", "structure": {"cell": {"a": 4.434, "c": 10.921}, "sites": [["La", "2a", 0, 0, 0], ["Zr", "2c", 0, 0.5, 0.25], ["Ti", "2d", 0, 0.5, 0.75], ["Ir", "4e", 0, 0, 0.379]], "relaxed_in": "r²SCAN", "starting_structure": "a calculated one from the Alexandria database"}, "values": {"sites": {"La": {"Vzz_1e21_V_per_m2": 7.97, "asymmetry": 0.0, "isotope": "139La", "quadrupole_coupling_size_MHz": 39.7, "highest_NQR_line_MHz": 8.51}, "Zr": {"Vzz_1e21_V_per_m2": 9.93, "asymmetry": 0.0, "isotope": "91Zr", "quadrupole_coupling_size_MHz": 42.2, "highest_NQR_line_MHz": 12.7}, "Ti": {"Vzz_1e21_V_per_m2": 3.59, "asymmetry": 0.0, "isotope": "49Ti", "quadrupole_coupling_size_MHz": 21.4, "highest_NQR_line_MHz": 4.6}, "Ir": {"Vzz_1e21_V_per_m2": -22.4, "asymmetry": 0.24, "Vzz_axis": "along c (towards a neighbouring Ir)", "isotope": "191Ir", "quadrupole_coupling_size_MHz": 442, "highest_NQR_line_MHz": 223}}}, "ground_state": {"method": "r²SCAN", "program": "dft", "energy_above_hull_meV_per_atom": 23, "magnetic_order": "none"}, "notes_on_the_results": {"notes": ["By Löwdin's projections in the DFT code, Ir's d orbitals hold 8.02 electrons, and dxy + dx²−y² − (dxz + dyz)/2 − dz² is +0.02, with z along the axis of Vzz. These counts move charge from anions to cations, so they compare only between sites with like neighbours, and to about 0.03 electron. A positive imbalance makes Vzz more positive, but uneven p orbitals, which aren't counted, often outweigh it.", "The gradient at Ir is less sure than the known error says.", "At La, Zr and Ti, a coarser mesh of k-points may change the gradient by up to a quarter, or by 0.04 × 10²¹ V/m² where it is small."]}, "run_times": {"this_property": ["r²SCAN single point with electric field gradients (5 atoms, 4,000 k-points): 1.8 min on 4 vCPUs (Intel Xeon).", "r²SCAN single point with electric field gradients on a coarser k-mesh as a check (5 atoms, 1,600 k-points): 45 s on 4 vCPUs (Intel Xeon).", "r²SCAN single point (5 atoms, 864 k-points): 23 s on 4 vCPUs (AMD EPYC).", "Together these used 12 vCPU-minutes."]}}